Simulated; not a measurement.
{"formula": "K2TlIrBr6", "space_group": "R-3", "property": "effective masses", "method": {"name": "r²SCAN+rVV10 without spin–orbit coupling or phonons, as the bare bands' conductivity masses, averaged over each edge's carriers at 300 K", "program": "The DFT code and BoltzTraP2 26.3.1", "known_error": "We have no test on the edges of a gap that may lie between d levels, whose masses depend strongly on the functional."}, "notes": ["A carrier's mass is the harmonic mean over directions.", "The distance to the next band is the least at one k-point, among the states within 0.1 eV of the edge.", "Spin–orbit coupling on its heavy atoms can change the masses markedly.", "Coordinates of k are in the reciprocal axes of the conventional cell.", "The remaining notes are on the crystal's structure and ground state.", "In our tests on compounds of Rh, Ir, Pd, Pt or Au with oxygen or a halogen, the gap in r²SCAN+rVV10 was typically 30 to 50% narrower than HSE06's, which may itself be too wide.", "With spin–orbit coupling a gap in r²SCAN+rVV10 is usually too narrow, so it needn't be nearer the real one than the gap without."], "structure": {"cell": {"a": 7.998, "c": 17.374}, "sites": [["K", "6c", 0, 0, 0.2598], ["Tl", "3a", 0, 0, 0], ["Ir", "3b", 0, 0, 0.5], ["Br", "18f", 0.0476, 0.2777, 0.5817]], "relaxed_in": "r²SCAN+rVV10", "starting_structure": "a calculated one from the Alexandria database"}, "values": {"electron_mass_mₑ": 0.59, "electron_masses_by_direction_mₑ": {"in the ab plane": 0.51, "along c": 0.85}, "electron_density_of_states_mass_mₑ": 3.3, "effective_density_of_conduction_states_at_300_K_per_cm3": 1.5e+20, "conduction_bottom_at": "zone-boundary point k = (0.5, 0, 0.5)", "distance_to_the_next_conduction_band_eV": 0.0, "hole_mass_mₑ": 2.6, "hole_masses_by_direction_mₑ": {"in the ab plane": 2.6, "along c": 2.5}, "hole_density_of_states_mass_mₑ": 6.0, "effective_density_of_valence_states_at_300_K_per_cm3": 3.7e+20, "valence_top_at": "zone-boundary point k = (0, 0.5, 1)", "distance_to_the_next_valence_band_eV": 0.06}, "ground_state": {"method": "r²SCAN+rVV10", "program": "dft", "energy_above_hull_meV_per_atom": 44, "magnetic_order": "none"}, "run_times": {"this_property": ["r²SCAN+rVV10 single point with band energies, 2 runs (10 atoms, 3×3×3 k-mesh): 5 s (bands at 1 k-point) and 10 s (bands at 30 k-points) on 4 vCPUs (Intel Xeon).", "r²SCAN+rVV10 single point with band energies, 5 runs (10 atoms, 3×3×3 k-mesh): from 8 s (bands at 264 k-points) to 20 s (bands at 320 k-points) on 16 vCPUs (Intel Xeon), summing to 63 s.", "BoltzTraP2, band interpolation and Boltzmann transport (10 atoms, 5 bands, 754 irreducible k-points): 16 s on 4 vCPUs (AMD EPYC).", "Together these used 19 vCPU-minutes."]}}